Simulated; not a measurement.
{"film": "amorphous In–Ga–Zn oxide (In:Ga:Zn = 1:1:4)", "defect": "one H in an oxygen vacancy", "method": "Plane-wave PAW DFT in VASP 6.6.1, with the potentials In_d, Ga_d_GW, Zn, O and H, at 450 eV, in a periodic amorphous cell of about 72 metal atoms, made self-consistent at the one k-point (¼, ¼, ¼). Each run begins with a rough one in PBEsol, which in a charged cell gives a BRMIX warning, as it starts from neutral atoms. Every run is a single point at a structure that r²SCAN relaxed in our DFT code, in a cell that a learned potential had quenched. A defect's structure is a minimum from a search about one site. It needn't be the lowest there, nor its charge the stable one. The cell has one defect for about 100 O, and a uniform background cancels any charge. Its O are matched to the perfect film's by the least movement, which also names any vacant site, and a distance from the defect is from the nearest of that site and its H. r²SCAN and LAK are meta-GGAs, and HSE06 is a screened hybrid. A shift is a core electron's binding energy, as XPS sees it, less its element's mean in the perfect cell. An initial-state shift has no hole, and is that of the depth of r²SCAN's 1s level, for the metals too. A shift with the hole comes from the cost in total energy of taking an electron from one atom's O 1s, In 3d, Ga 2p or Zn 2p shell and out of the cell, while the valence electrons relax, without spin, and the atoms and the other core electrons are held. That cost less the 1s level's depth is set against its mean over eight O, or two atoms of that metal, drawn at random from the perfect cell, and the difference is added to the initial-state shift. A defect's cell is aligned with the perfect one on the levels of the half of the atoms that lie furthest from the defect. The atoms described are any hydroxyl's O, the nearest metal to any H on metal and, where electrons are trapped, the nearby metal or pair of metals whose spheres gain most s electrons in r²SCAN. Beside an H, those must also match the metals that hold the electrons in our DFT code. If that leaves no O or no metal, the most changed one is added, which is that within 4 Å whose 1s level the defect moves most, up or down. In, Ga and Zn count as bonded to O within 2.65, 2.35 and 2.5 Å, and to H within 2.45, 2.2 and 2.25, and H to O within 1.3.", "film's_making": "The film is modelled by 6 cubic, periodic and stoichiometric cells of 156 atoms, with no surface and no hydrogen of their own. A learned potential cooled each from a melt, at 10 K/ps from 1,900 to 700 K, at no pressure. 2 more of this film's cells were dropped for beginning to crystallise. r²SCAN relaxed the cells to zero pressure, though a cube keeps a shear stress of about 1 GPa, and aged them: it put a vacancy (neutral, and +2) or a proton at each O, or a hydride beside each metal atom, relaxed, undid that and relaxed again, and kept any form that was over 0.04 eV lower with no O–O or metal–metal bond. A wider search can still find lower ones. A sputtered or ALD film isn't made so, and its structure may differ.", "known_errors": "An initial-state shift can have the wrong sign beside a defect: in our first 450 or so defects, r²SCAN's hole added 0.4 to 1.0 eV at a hydroxyl, and took 0.3 to 1.0 eV from a metal with trapped electrons, 0.2 ± 0.1 from a hydride's metal and 0.1 ± 0.2 from an O beside a vacancy. Beside a charged defect that was alone, with no free carriers, the shifts would be roughly 0.2 eV higher for each positive charge and lower for each negative one, which can be 100% of them, and that isn't added. The few drawn atoms leave the zero of the shifts with a hole unsure by about 0.04 eV, or 8% of a shift of 0.5 eV. In five defects' cells, a cutoff of 600 eV or four k-points moved r²SCAN's shifts by at most 0.01 eV, or 2% of their mean size. Between gases, such shifts were within about 5% of those of PySCF with all electrons, though each metal had only two or three gases. No larger cell was tried, and no second code has repeated a film.", "lab_check": "Against hydroxyls' measured O 1s shifts in eight crystalline hydroxides and oxyhydroxides, r²SCAN's were 14% (0.16 eV) off on average, mostly too small, which passes our bar of 25%. LAK's and HSE06's were 12% off. In amorphous InGaZnO₄, ZnGa₂O₄ and ZnAl₂O₄, seven separations of O 1s from a metal's line, less the same in that metal's own oxide, were 92% (0.23 eV) off in r²SCAN, which misses that bar, though the sources themselves scatter by 0.1 to 0.3 eV. The shifts of metal–metal bonds in GaSe and InSe had the right sign and were 33% too small, but are too few for a test. No shift at a vacancy or a hydride was checked.", "series": "XPS shifts: single H atoms in oxygen vacancies in amorphous In–Ga–Zn oxide (In:Ga:Zn = 1:1:4)", "cell": {"name": "cell 2, site 110", "atoms_with_no_defect": "In12 Ga12 Zn48 O84", "side_Å": 12.43, "film's_density_g/cm³": 5.7}, "charge": "+1", "hydrogen_is": "H on metal", "metals_about_the_vacant_site_in_the_perfect_film": "Zn4", "atoms_within_4_Å_of_the_defect_or_described_below,_by_their_numbers_in_this_cell,_xyz_in_Å": "the vacant site: 0.62 -1.05 -0.60; H 155: 0.00 0.00 0.00; O 115: 1.54 -2.33 -0.22; Zn 66: -0.20 -0.57 1.52; Zn 68: -1.39 0.13 -1.02; Zn 34: 2.66 -0.76 -0.51; Zn 27: 0.94 -3.28 -1.81; O 87: -0.59 1.07 -2.59; In 7: -0.91 2.44 1.20; O 103: -2.24 1.80 -0.38; O 119: 1.32 2.22 1.38; O 112: -1.37 0.88 2.51; O 117: -1.22 -2.20 1.64; O 72: 2.74 0.88 -1.54; O 102: -2.83 -1.11 -0.71; O 142: 0.93 -0.64 3.10; Zn 58: 2.58 -3.13 1.12; Zn 40: 2.48 2.36 -0.24; O 76: 3.38 0.02 1.19; O 101: -0.56 -4.29 -1.14; Zn 60: -1.01 -3.90 0.67; O 75: 0.36 -2.71 -3.73; Zn 56: 2.31 0.79 2.64; O 90: 4.05 -1.56 -1.72; Ga 14: -2.98 -1.91 0.91; Zn 44: -1.40 2.90 -1.84; In 9: 1.45 1.55 -3.16", "about_this_form": ["The film doesn't go back once this defect is undone, so its changes include a lasting rearrangement."], "atoms": [{"line": "O 1s of atom 76", "is": "the most changed O within 4 Å", "neighbours_(and_how_many_O_each_metal_has)": "Zn at 1.91 Å (4 O), Zn at 1.96 Å (4 O), Zn at 2.00 Å (4 O), Zn at 2.11 Å (4 O)", "from_the_defect_Å": 3.46, "in_the_perfect_film": "Zn at 1.87 Å (4 O), Zn at 1.93 Å (4 O), Zn at 1.94 Å (4 O)", "moved_from_there_Å": 0.25, "initial-state_shift_in_r²SCAN_eV": 0.14, "of_which_the_change_from_the_perfect_film_eV": 0.66, "shift_with_the_hole_eV": {"r²SCAN": 0.05, "LAK": 0.03, "HSE06": 0.03}}, {"line": "Zn 2p of atom 66", "is": "the nearest metal to an H on metal", "neighbours": "O at 1.93, 1.94 and 2.12 Å; H at 1.64 Å; nearest metal Zn at 2.90 Å", "from_the_defect_Å": 1.64, "in_the_perfect_film": "O at 1.92, 1.99, 2.02 and 2.03 Å; nearest metal Zn at 2.87 Å", "moved_from_there_Å": 1.18, "initial-state_shift_in_r²SCAN_eV": 0.69, "of_which_the_change_from_the_perfect_film_eV": 0.7, "shift_with_the_hole_eV": {"r²SCAN": 0.38, "LAK": 0.36, "HSE06": 0.37}}], "other_atoms_within_4_Å": {"columns": "the atom (and its neighbours), its distance from the defect in Å, its initial-state shift in r²SCAN, and the change in that from the perfect film, in eV", "rows": ["O 115 (Zn3, was Zn4) 1.61 0.13 0.47", "Zn 68 (3 O and 1 H, was 4 O) 1.73 0.65 0.38", "Zn 34 (4 O) 2.06 -0.01 0.28", "Zn 27 (4 O) 2.55 0.17 0.34", "O 87 (InZn3) 2.86 0.48 0.02", "In 7 (5 O) 2.87 0.21 0.09", "O 103 (In2Zn2) 2.90 -0.15 -0.29", "O 119 (InZn3) 2.93 0.51 0.07", "O 112 (In2Zn2, was In3Zn) 2.99 -0.08 0.23", "O 117 (GaZn3) 3.01 0.43 0.44", "O 72 (InZn3) 3.02 0.17 0.32", "O 102 (GaZn2, was InGaZn2) 3.12 0.09 -0.29", "O 142 (InZn3) 3.30 0.06 0.20", "Zn 58 (3 O, was 4 O) 3.33 1.03 1.10", "Zn 40 (4 O) 3.43 0.34 0.04", "O 101 (GaZn2) 3.49 0.23 0.37", "Zn 60 (4 O) 3.52 0.27 0.47", "O 75 (Zn4) 3.56 0.50 0.59", "Zn 56 (4 O) 3.59 0.33 0.41", "O 90 (Zn4) 3.64 -0.11 -0.15", "Ga 14 (4 O) 3.66 -0.28 0.04", "Zn 44 (4 O) 3.71 0.40 -0.13", "In 9 (5 O) 3.75 0.19 0.11"]}, "initial-state_shifts_in_r²SCAN_of_the_cell's_83_O": {"mean_change_from_the_perfect_film_of_the_13_within_4_Å_eV": 0.2, "greatest_eV": {"here": 1.23, "at_the_same_sites_in_the_perfect_film": 1.3}, "number_over_+0.8_eV": {"here": 3, "at_the_same_sites_in_the_perfect_film": 3}}, "rough_addition_to_the_shifts_beside_the_defect_if_it_were_alone,_with_no_background_or_free_carriers,_as_a_point_charge_in_the_film's_calculated_static_permittivity_eV": 0.22, "mean_seconds_for_one_hole_on_16_vCPUs,_with_the_last_two_starting_from_r²SCAN's_orbitals": {"the start in PBEsol": 202, "r²SCAN": 302, "LAK": 370, "HSE06": 2689}, "run_times": ["r²SCAN ground state, with core levels and field gradients, in VASP, 2 runs (156 atoms): 429 to 633 s each on 16 vCPUs (AMD EPYC).", "single points with a core hole in r²SCAN, then LAK, then HSE06, in VASP, 2 runs (156 atoms): 3,223 to 3,908 s each on 16 vCPUs (AMD EPYC).", "LAK ground state, with core levels and field gradients, in VASP (156 atoms): 694 s on 16 vCPUs (AMD EPYC).", "HSE06 ground state, with core levels and field gradients, in VASP (156 atoms): 2,314 s on 16 vCPUs (AMD EPYC)."]}